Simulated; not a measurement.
{"formula": "SrPb4S5", "space_group": "Immm", "property": "effective masses", "method": {"name": "r²SCAN+rVV10 without spin–orbit coupling or phonons, as the bare bands' conductivity masses, averaged over each edge's carriers at 300 K", "program": "The DFT code and BoltzTraP2 26.3.1"}, "notes": ["A carrier's mass is the harmonic mean over directions.", "The distance to the next band is the least at one k-point, among the states within 0.1 eV of the edge.", "Spin–orbit coupling on its heavy atoms can change the masses markedly.", "Coordinates of k are in the reciprocal axes of the conventional cell.", "The remaining notes are on the crystal's structure and ground state.", "Without spin–orbit coupling, the gap in r²SCAN+rVV10 of a compound of Pb, Bi or Po can be far wider than the real one, as it is in PbTe and Bi₂Te₃.", "With spin–orbit coupling a gap in r²SCAN+rVV10 is usually too narrow, so it needn't be nearer the real one than the gap without."], "caution": "Some of these results are doubtful; see the notes after them.", "values": {"electron_mass_mₑ": 0.4, "electron_masses_by_direction_mₑ": {"along b": 0.27, "along a": 0.32, "along c": 1.6}, "electron_density_of_states_mass_mₑ": 1.3, "effective_density_of_conduction_states_at_300_K_per_cm3": 3.8e+19, "conduction_bottom_at": "zone-boundary point k = (0, 0.5, 0.5)", "distance_to_the_next_conduction_band_eV": 0.16, "hole_mass_mₑ": 0.26, "hole_masses_by_direction_mₑ": {"along b": 0.19, "along a": 0.25, "along c": 0.46}, "hole_density_of_states_mass_mₑ": 0.41, "effective_density_of_valence_states_at_300_K_per_cm3": 6.6e+18, "valence_top_at": "near k = (0, 0.47, 0)", "distance_to_the_next_valence_band_eV": 0.38}, "structure": {"cell": {"a": 4.215, "b": 5.954, "c": 21.088}, "sites": [["Sr", "2a", 0, 0, 0], ["Pb", "4i", 0, 0, 0.2004], ["Pb", "4i", 0, 0, 0.3996], ["S", "2d", 0.5, 0, 0.5], ["S", "4j", 0.5, 0, 0.1], ["S", "4j", 0.5, 0, 0.3002]], "relaxed_in": "r²SCAN+rVV10", "starting_structure": "a calculated one from the Alexandria database"}, "ground_state": {"method": "r²SCAN+rVV10", "program": "dft", "energy_above_hull_meV_per_atom": 5, "magnetic_order": "none"}, "notes_on_the_results": {"notes": ["The conduction band comes within 0.02 eV of its bottom at a point near k = (0, 0.47, 0) too."], "on_the_method": {"known_error": "Spin–orbit coupling takes much of this crystal's gap, so these masses can be far off, which our tests don't cover."}}, "run_times": {"this_property": ["r²SCAN+rVV10 single point with band energies (10 atoms, 40 k-points, bands at 48 k-points): 12 s on 4 vCPUs (Intel Xeon).", "r²SCAN+rVV10 single point with band energies, 5 runs (10 atoms, 40 k-points): from 12 s (bands at 145 k-points) to 25 s (bands at 320 k-points) on 16 vCPUs (Intel Xeon), summing to 96 s.", "BoltzTraP2, band interpolation and Boltzmann transport (10 atoms, 4 bands, 676 irreducible k-points): 23 s on 4 vCPUs (AMD EPYC).", "Together these used 28 vCPU-minutes."]}}